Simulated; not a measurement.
{"formula": "BaTaF7", "space_group": "Pa-3", "property": "lattice thermal conductivity", "of": {"temperature_K": 600}, "method": {"name": "the phonons' Boltzmann equation with three-phonon, four-phonon and isotope scattering, and wave-like tunnelling between branches, on forces from r²SCAN", "program": "The DFT code, phono3py 4.13 and FourPhonon 1.3, with our own scripts for the force constants", "known_error": "In our tests near 300 K, some in PBEsol, crystals that were too anharmonic for this method or had imaginary modes came out at 0.3 to 4 times the measured value."}, "notes": ["The crystal is taken as perfectly ordered, and any mixing of its elements on one kind of site, as in a solid solution, would usually lower the conductivity, and greatly if their masses differ widely.", "An element's sites are numbered in the order in which the structure lists them.", "Wavevectors q are in the reciprocal axes of the conventional cell.", "The values leave out spin–orbit coupling.", "The remaining notes are on the crystal's structure and ground state.", "The gap of a halide in r²SCAN is typically 25 to 35% too narrow, by our tests."], "caution": "Some of these results are doubtful; see the notes after them.", "structure": {"cell": {"a": 9.908}, "sites": [["Ba", "4a", 0, 0, 0], ["Ba", "4b", 0.5, 0.5, 0.5], ["Ta", "8c", 0.2234, 0.2234, 0.2234], ["F", "8c", 0.3358, 0.3358, 0.3358], ["F", "24d", 0.0529, 0.1178, 0.2561], ["F", "24d", 0.1008, 0.1348, 0.7747]], "relaxed_in": "r²SCAN", "starting_structure": "a calculated one from the Materials Project"}, "values": {"conductivity_W_per_m_K": null}, "ground_state": {"method": "r²SCAN", "program": "dft", "energy_above_hull_meV_per_atom": 0, "magnetic_order": "none"}, "notes_on_the_results": {"notes": ["The conductivity isn't settled, since at 600 K the calculated widths of its phonons are on average 9.8% of their frequencies, and we trust this perturbation theory only up to 8%. Without four-phonon scattering, whose calculated rates are unsure once they are so high, the mean width would be 6.0%. The fitted force constants give no imaginary phonon.", "The solution itself came to 0.69 W/(m K), as a mean over directions. That and the figures below may be far off, and count as no values. In our tests, crystals that were too anharmonic mostly came out at 0.4 to 0.9 times their measured conductivities, but CuI at 4 times. The force constants were fitted to the forces in 20 randomly displaced supercells, with Born charges found by perturbation theory with r²SCAN.", "The heat capacity is 2.91 MJ/(m³ K). In displacements as large as classical thermal motion's, the cubic forces are 22% of the harmonic ones. The strongest bonds set that figure, which says little of a loosely held atom. Over all the modes, most of which carry little heat, the phonons' widths are on average 9.8% of their frequencies, and would be 6.0% without four-phonon scattering. Four-phonon collisions make 26% of the scattering of those that carry the heat.", "Half of the heat is carried by phonons below 32 cm⁻¹, and nine tenths below 134, in a spectrum that reaches 649 and whose widest gap runs from 166 to 249. Half is carried by free paths of over 4.4 nm, in modes that hold 0.44% of the heat capacity. Half is carried by phonons that are faster than 1.7 km/s, and half by those that live longer than 2.1 ps. These medians follow whichever modes still carry the heat, so more scattering can raise them.", "By frequency, in steps of 50 cm⁻¹ from zero, the shares of the heat are 74, 14, 3, 0, 0, 2, 2 and 2%, with 4% above 400. By branch, counted from the lowest at each wavevector, the first 6 carry 26, 20, 22, 3, 2 and 1%, and the other 210 together 26%.", "These are the 8 modes with the largest shares of the heat on this mesh of 125 wavevectors, each with its number of equivalent wavevectors, its frequency, speed and lifetime, and their joint share: branch 3 at q = (1/5, 0, 0), ×6, 23 cm⁻¹, 3.4 km/s, 5.9 ps, 11.7%; branch 3 at q = (1/5, 1/5, 0), ×12, 35 cm⁻¹, 3.3 km/s, 1.9 ps, 6.1%; branch 1 at q = (1/5, 1/5, 0), ×12, 16 cm⁻¹, 1.7 km/s, 6.9 ps, 5.8%; branch 1 at q = (1/5, 0, 0), ×6, 15 cm⁻¹, 2.2 km/s, 6.6 ps, 5.6%; branch 2 at q = (1/5, 0, 0), ×6, 15 cm⁻¹, 2.2 km/s, 6.2 ps, 5.2%; branch 2 at q = (1/5, 1/5, 0), ×12, 21 cm⁻¹, 2.1 km/s, 3.7 ps, 4.8%; branch 1 at q = (2/5, 1/5, 1/5), ×24, 30 cm⁻¹, 1.7 km/s, 2.1 ps, 2.6%; branch 1 at q = (2/5, 1/5, 0), ×12, 28 cm⁻¹, 1.9 km/s, 3.0 ps, 2.5%. The modes nearest Γ also stand for the longer waves that the mesh misses, so their shares, and those of the lowest frequencies, depend on the mesh. The four-phonon rates are sampled at random, so the lifetime and share of a mode that is scattered mostly that way can be far off.", "It would be 13% higher without four-phonon scattering, the same with one isotope of each element, and the same by relaxation times. Tunnelling between modes gives 68% of it, or 0.47 W/(m K), which is left out of the shares of the heat above. Our own correction for the longest sound waves, which phono3py's mesh samples poorly, gives 5% of the conductivity. In grains of 100 nm, whose walls scatter every phonon, it is 0.67 W/(m K), or 97% as much. That includes 0.47 W/(m K) of tunnelling, which was calculated again with the walls' scattering added to the modes' widths. Of the heat in those grains, tunnelling aside, half is carried below 32 cm⁻¹ and nine tenths below 147, and the lowest three branches carry 66%. Tunnelling isn't calculated again for the mean values without four-phonon scattering and with one isotope of each element, but is held at 0.47 W/(m K).", "By the fitted force constants, the lowest optical mode at Γ is 42 cm⁻¹, with 44% of its kinetic energy on Ba (28% on Ba2 and 17% on Ba1), 34% on F (16% on F2 and 16% on F3) and 22% on Ta; and the lowest mode of the waves that double the cell, at X, is 35 cm⁻¹, moving the atoms mostly across the wavevector, with 40% of its kinetic energy on Ta, 34% on F (16% on F3 and 12% on F2) and 25% on Ba (16% on Ba1). Under 40 cm⁻¹ the fit can be off by tens of cm⁻¹, and can hide a weak instability. A mode can be low because its atoms are heavy, so these shares needn't show which atom is held most loosely.", "At 600 K its phonons are strongly damped. Heat then also shifts their frequencies, which is left out, and can change the value by a third or more.", "A separate calculation of its harmonic spectrum, by frozen waves, found no imaginary mode at its own wavevectors.", "The remaining notes are on the crystal's structure and ground state.", "Learned potentials relaxed some other structures of this formula and put them higher, and DFT didn't calculate them, so one may still be lower."]}, "run_times": {"this_property": ["Drawing of randomly displaced supercells: 6 s on 4 vCPUs (Intel Xeon).", "r²SCAN single point, 24 runs: from 21 s (216 atoms, 2 k-points) to 1.8 min (360 atoms, 2 k-points) on 16 vCPUs (AMD EPYC), summing to 21 min.", "r²SCAN DFPT permittivity and Born charges with their ground state (72 atoms, 3×3×3 k-mesh, further k-points of its own for the field's response): 47 s on 16 vCPUs (AMD EPYC).", "phono3py and FourPhonon, phonon Boltzmann transport with three-phonon scattering and randomly sampled four-phonon processes, after a fit of force constants to given forces (72 atoms, 125 three-phonon q-points): 20 min on 32 vCPUs (AMD EPYC).", "Together these used 16 vCPU-hours."]}}